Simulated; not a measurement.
{"formula": "CoPt3", "space_group": "Pm-3m", "property": "relaxed structure and ground state", "method": {"name": "r²SCAN+D4", "program": "dft", "in_general": "The crystal is relaxed with density functional theory in a plane-wave PAW code, using r²SCAN+D4, with spin. That is r²SCAN, a meta-GGA functional, with the D4 correction for dispersion forces. DFT starts from a learned potential's guess (PET-MAD or PET-OMat) where that lies near the starting structure, and from the starting structure too where the guess goes far. A few collinear magnetic orders are tried wherever a moment survives, and the relaxation keeps the starting symmetry unless such an order lowers it. All this is at 0 K, for perfectly ordered crystals, without zero-point energy, spin–orbit coupling or a Hubbard U. D4 adds an attraction between pairs of atoms, whose strength goes by their elements, their numbers of neighbours and their estimated charges, and a term for triples. For many elements the pairs' strength can change abruptly with the number of neighbours, which put steps of up to 40 meV per atom in the energies of their measured crystals as we scaled the cells. Such steps turned up with Be, Na, Mg, K, Ca, Cr, Mn, Fe, Co, Ni, Rb, Sr, Tc, Ru, Pd, In, Sn, Cs, Ba, Eu, Re, Os, Tl and Pb, though seldom with some of them. Smaller ones, of up to about 7 meV per atom, also turned up with some of the other elements, most often Mo and W.", "caveats": ["In our tests, without D4, r²SCAN made most magnetic metals' net moments too large, a few by over half. A weak moment can be several times too large, and even a large one may not be real.", "r²SCAN puts the magnetic metals Cr, Fe and Co too low in energy beside many of their compounds, so one that has been made can seem unstable, most of all where that element is among its competing phases. In our tests, the formation energies of CoSb, Co₂P, Zr₂Co, HfCo₂, FeGe, FeSi and Cr₃Si lay about 0.1 to 0.2 eV per atom above measured ones, but those of Pt's alloys with Cr or Fe (CrPt₃, FePt, FePt₃ and Fe₃Pt) lay about as far below."]}, "notes": ["r²SCAN puts the magnetic metals Cr, Fe and Co too low in energy beside many of their compounds, so one that has been made can seem unstable, most of all where that element is among its competing phases. In our tests, the formation energies of CoSb, Co₂P, Zr₂Co, HfCo₂, FeGe, FeSi and Cr₃Si lay about 0.1 to 0.2 eV per atom above measured ones, but those of Pt's alloys with Cr or Fe (CrPt₃, FePt, FePt₃ and Fe₃Pt) lay about as far below.", "In our tests, without D4, r²SCAN made most magnetic metals' net moments too large, a few by over half. A weak moment can be several times too large, and even a large one may not be real.", "The dispersion term of r²SCAN+D4 can change abruptly with an atom's number of neighbours. As we scaled measured crystals' cells, this put steps of up to 9 meV per atom in the energies of some with Co. We didn't check this crystal or its elements' references for such a step. One could make its cell and energy wrong."], "structure": {"cell": {"a": 3.86}, "sites": [["Co", "1a", 0, 0, 0], ["Pt", "3c", 0, 0.5, 0.5]], "relaxed_in": "r²SCAN+D4", "starting_structure": "a measured one from the Crystallography Open Database", "before_relaxation": {"space_group": "Pm-3m", "cell": {"a": 3.831}, "sites": [["Co", "1a", 0, 0, 0], ["Pt", "3c", 0, 0.5, 0.5]]}}, "values": {"volume_Å3_per_atom": 14.38, "density_g_per_cm3": 18.59, "formation_energy_eV_per_atom": -0.129, "band_gap_eV": 0.0, "magnetic_order": "ferromagnetic", "net_spin_moment_μB_per_formula_unit": 3.07, "largest_atomic_spin_moment_μB": 2.29}, "measured": ["Measured at an unlisted temperature: a = 3.831 Å (Geisler and Martin, Journal of Applied Physics 23, 375, 1952; COD 1524398). The relaxed volume is 2.3% larger."], "notes_on_the_results": {"notes": ["Relaxed CoPt₃: space group Pm-3m, 4 atoms in the primitive cell, 14.38 Å³ per atom, 18.59 g/cm³", "Neighbours: Co has 12 Pt at 2.73 Å [cuboctahedron]. Pt has 4 Co at 2.73 Å and 8 Pt at 2.73 Å [cuboctahedron]. The shortest Co–Co distance is 3.86 Å.", "Formation energy: −0.129 eV per atom, from ferromagnetic fcc Co (space group Fm-3m; r²SCAN+D4 puts this form 26 meV per atom lower than hcp Co) and fcc Pt (space group Fm-3m).", "Magnetism: ferromagnetic, with a net moment of 3.07 μB per formula unit (μ₀M = 0.622 T). The moments within atomic spheres, whose radii are about 0.4 of each atom's shortest bond and so grow with it, are Co 2.29, Pt 0.30 μB.", "This is the lowest state found from six collinear starts. On the structure relaxed from parallel spins, rougher runs with fewer k-points give the states these energies in meV per Co, by the share of Co–Co pairs that are opposed: parallel, 0; 1/6 at 3.86 Å, +29; 1/3 at 3.86 Å, +34; all at 3.86 Å, +39. With the full k-points, and relaxed only where that promised a gain, the best other state of short period lies 48 meV per Co higher. An order that turns over less often, as with two layers up and two down, or unevenly, as with one spin in four, lies closer to parallel spins, at +29 meV per Co in the rougher runs, but isn't counted as the best other state. The list leaves out further states, from +41 up.", "Band gap (r²SCAN+D4): none, so it is a metal. The density of states at the Fermi level, averaged over about 0.1 eV, is 0.79 per eV per atom. Its spin polarisation is 8%, in favour of the minority spin."]}, "run_times": {"this_calculation": ["r²SCAN+D4 single point, 10 runs: from 4 s (4 atoms, 9×9×9 k-mesh, light settings) to 33 s (8 atoms, 810 k-points, spin-polarised) on 4 vCPUs (Intel Xeon), summing to 1.8 min.", "r²SCAN+D4 single point (16 atoms, 256 k-points, spin-polarised, light settings): 17 s on 16 vCPUs (Intel Xeon).", "r²SCAN+D4 relaxation (4 atoms, 686 k-points, spin-polarised, 4 steps): 13 s on 4 vCPUs (Intel Xeon).", "r²SCAN+D4 relaxation (4 atoms, 3,456 k-points, spin-polarised, 4 steps): 23 s on 16 vCPUs (Intel Xeon).", "r²SCAN+D4 single point (8 atoms, 810 k-points, spin-polarised): 54 s on 16 vCPUs (Intel Xeon).", "r²SCAN+D4 single point with band energies (4 atoms, 3,456 k-points, bands at 140 k-points, spin-polarised): 21 s on 4 vCPUs (Intel Xeon).", "Together these used 35 vCPU-minutes."]}}